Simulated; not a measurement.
{"film": "amorphous In–Zn oxide (In:Zn = 1:2)", "defect": "an oxygen vacancy", "method": "Plane-wave PAW DFT in VASP 6.6.1, with the potentials In_d, Ga_d_GW, Zn, O and H, at 450 eV, in a periodic amorphous cell of about 72 metal atoms, made self-consistent at the one k-point (¼, ¼, ¼). Each run begins with a rough one in PBEsol, which in a charged cell gives a BRMIX warning, as it starts from neutral atoms. Every run is a single point at a structure that r²SCAN relaxed in our DFT code, in a cell that a learned potential had quenched. A defect's structure is a minimum from a search about one site. It needn't be the lowest there, nor its charge the stable one. The cell has one defect for about 100 O, and a uniform background cancels any charge. Its O are matched to the perfect film's by the least movement, which also names any vacant site, and a distance from the defect is from the nearest of that site and its H. r²SCAN and LAK are meta-GGAs, and HSE06 is a screened hybrid. A shift is a core electron's binding energy, as XPS sees it, less its element's mean in the perfect cell. An initial-state shift has no hole, and is that of the depth of r²SCAN's 1s level, for the metals too. A shift with the hole comes from the cost in total energy of taking an electron from one atom's O 1s, In 3d, Ga 2p or Zn 2p shell and out of the cell, while the valence electrons relax, without spin, and the atoms and the other core electrons are held. That cost less the 1s level's depth is set against its mean over eight O, or two atoms of that metal, drawn at random from the perfect cell, and the difference is added to the initial-state shift. A defect's cell is aligned with the perfect one on the levels of the half of the atoms that lie furthest from the defect. The atoms described are any hydroxyl's O, the nearest metal to any H on metal and, where electrons are trapped, the nearby metal or pair of metals whose spheres gain most s electrons in r²SCAN. Beside an H, those must also match the metals that hold the electrons in our DFT code. If that leaves no O or no metal, the most changed one is added, which is that within 4 Å whose 1s level the defect moves most, up or down. In, Ga and Zn count as bonded to O within 2.65, 2.35 and 2.5 Å, and to H within 2.45, 2.2 and 2.25, and H to O within 1.3.", "film's_making": "The film is modelled by 7 cubic, periodic and stoichiometric cells of 156 atoms, with no surface and no hydrogen of their own. A learned potential cooled each from a melt, at 10 K/ps from 1,900 to 700 K, at no pressure. 1 more of this film's cells was dropped for beginning to crystallise. r²SCAN relaxed the cells to zero pressure, though a cube keeps a shear stress of about 1 GPa, and aged them: it put a vacancy (neutral, and +2) or a proton at each O, or a hydride beside each metal atom, relaxed, undid that and relaxed again, and kept any form that was over 0.04 eV lower with no O–O or metal–metal bond. A wider search can still find lower ones. A sputtered or ALD film isn't made so, and its structure may differ.", "known_errors": "An initial-state shift can have the wrong sign beside a defect: in our first 450 or so defects, r²SCAN's hole added 0.4 to 1.0 eV at a hydroxyl, and took 0.3 to 1.0 eV from a metal with trapped electrons, 0.2 ± 0.1 from a hydride's metal and 0.1 ± 0.2 from an O beside a vacancy. Beside a charged defect that was alone, with no free carriers, the shifts would be roughly 0.2 eV higher for each positive charge and lower for each negative one, which can be 100% of them, and that isn't added. The few drawn atoms leave the zero of the shifts with a hole unsure by about 0.04 eV, or 8% of a shift of 0.5 eV. In five defects' cells, a cutoff of 600 eV or four k-points moved r²SCAN's shifts by at most 0.01 eV, or 2% of their mean size. Between gases, such shifts were within about 5% of those of PySCF with all electrons, though each metal had only two or three gases. No larger cell was tried, and no second code has repeated a film.", "lab_check": "Against hydroxyls' measured O 1s shifts in eight crystalline hydroxides and oxyhydroxides, r²SCAN's were 14% (0.16 eV) off on average, mostly too small, which passes our bar of 25%. LAK's and HSE06's were 12% off. In amorphous InGaZnO₄, ZnGa₂O₄ and ZnAl₂O₄, seven separations of O 1s from a metal's line, less the same in that metal's own oxide, were 92% (0.23 eV) off in r²SCAN, which misses that bar, though the sources themselves scatter by 0.1 to 0.3 eV. The shifts of metal–metal bonds in GaSe and InSe had the right sign and were 33% too small, but are too few for a test. No shift at a vacancy or a hydride was checked.", "series": "XPS shifts: oxygen vacancies in amorphous In–Zn oxide (In:Zn = 1:2)", "cell": {"name": "cell 3, site 138", "atoms_with_no_defect": "In24 Zn48 O84", "side_Å": 12.44, "film's_density_g/cm³": 6.17}, "charge": "+2", "metals_about_the_vacant_site_in_the_perfect_film": "In2Zn2", "atoms_within_4_Å_of_the_defect_or_described_below,_by_their_numbers_in_this_cell,_xyz_in_Å": "the vacant site: 0.00 0.00 0.00; Zn 35: 0.65 -1.19 -1.84; Zn 61: 1.73 0.88 1.23; O 74: -1.58 -1.49 -0.95; O 96: -0.02 2.29 1.18; In 23: -2.31 -0.98 0.92; O 150: 1.47 -2.33 -0.55; O 125: 2.10 1.98 -0.44; O 110: -1.46 1.70 -1.87; In 2: 0.12 2.81 -0.90; Zn 42: 0.26 -2.89 0.75; O 101: 1.14 -0.66 2.77; Zn 47: -1.70 1.78 1.98; Zn 63: -1.83 -0.21 -2.59; O 81: 3.15 -0.44 0.81; O 95: -3.13 1.01 0.70; O 76: -1.90 0.02 2.78; O 84: 2.45 -0.46 -2.36; O 78: -1.30 -2.65 1.82; O 131: -0.31 -1.15 -3.45; Zn 27: 3.27 -1.51 -0.81; Zn 58: -3.28 1.54 -1.15", "atoms": [{"line": "O 1s of atom 74", "is": "the most changed O within 4 Å", "neighbours_(and_how_many_O_each_metal_has)": "Zn at 1.97 Å (4 O), In at 2.07 Å (5 O), Zn at 2.10 Å (5 O), Zn at 2.41 Å (4 O)", "from_the_defect_Å": 2.37, "in_the_perfect_film": "Zn at 1.92 Å (4 O), Zn at 1.98 Å (5 O), In at 2.07 Å (6 O)", "moved_from_there_Å": 0.96, "initial-state_shift_in_r²SCAN_eV": 0.44, "of_which_the_change_from_the_perfect_film_eV": 0.75, "shift_with_the_hole_eV": {"r²SCAN": 0.23, "LAK": 0.25, "HSE06": 0.25}}, {"line": "Zn 2p of atom 35", "is": "the most changed metal within 4 Å", "neighbours": "O at 1.88, 1.91, 2.02 and 2.41 Å; nearest metal Zn at 2.77 Å", "from_the_defect_Å": 2.28, "in_the_perfect_film": "O at 1.95, 1.98, 2.02 and 2.03 Å; nearest metal Zn at 2.78 Å", "moved_from_there_Å": 0.36, "initial-state_shift_in_r²SCAN_eV": 0.65, "of_which_the_change_from_the_perfect_film_eV": 0.64, "shift_with_the_hole_eV": {"r²SCAN": 0.6, "LAK": 0.59, "HSE06": 0.66}}], "other_atoms_within_4_Å": {"columns": "the atom (and its neighbours), its distance from the defect in Å, its initial-state shift in r²SCAN, and the change in that from the perfect film, in eV", "rows": ["Zn 61 (5 O) 2.30 -0.01 0.17", "O 96 (InZn3, was In2Zn2) 2.58 0.34 -0.25", "In 23 (5 O, was 6 O) 2.67 0.06 0.41", "O 150 (Zn4) 2.81 0.32 0.52", "O 125 (In2Zn2) 2.92 -0.09 0.08", "O 110 (In2Zn2) 2.92 0.10 0.12", "In 2 (5 O) 2.95 0.42 0.28", "Zn 42 (3 O, was 4 O) 3.00 0.70 0.51", "O 101 (InZn3) 3.06 -0.07 0.04", "Zn 47 (4 O) 3.16 0.02 -0.28", "Zn 63 (5 O) 3.18 0.05 0.04", "O 81 (Zn4) 3.28 -0.20 -0.03", "O 95 (In2Zn2) 3.36 0.18 0.03", "O 76 (In2Zn2) 3.36 -0.12 0.02", "O 84 (InZn3) 3.44 0.16 0.14", "O 78 (In3Zn) 3.46 0.11 0.27", "O 131 (InZn3) 3.65 -0.07 0.15", "Zn 27 (4 O) 3.69 0.14 0.06", "Zn 58 (4 O) 3.81 -0.14 -0.05"]}, "initial-state_shifts_in_r²SCAN_of_the_cell's_83_O": {"mean_change_from_the_perfect_film_of_the_12_within_4_Å_eV": 0.15, "greatest_eV": {"here": 0.64, "at_the_same_sites_in_the_perfect_film": 0.63}, "number_over_+0.8_eV": {"here": 0, "at_the_same_sites_in_the_perfect_film": 0}}, "rough_addition_to_the_shifts_beside_the_defect_if_it_were_alone,_with_no_background_or_free_carriers,_as_a_point_charge_in_the_film's_calculated_static_permittivity_eV": 0.38, "mean_seconds_for_one_hole_on_16_vCPUs,_with_the_last_two_starting_from_r²SCAN's_orbitals": {"the start in PBEsol": 143, "r²SCAN": 278, "LAK": 246, "HSE06": 1360}, "run_times": ["r²SCAN ground state, with core levels and field gradients, in VASP, 2 runs (155 to 156 atoms): 632 to 1,220 s each on 16 vCPUs (AMD EPYC, Intel Xeon).", "single points with a core hole in r²SCAN, then LAK, then HSE06, in VASP, 2 runs (155 atoms): 1,895 to 2,163 s each on 16 vCPUs (AMD EPYC, Intel Xeon).", "LAK ground state, with core levels and field gradients, in VASP (155 atoms): 843 s on 16 vCPUs (AMD EPYC).", "HSE06 ground state, with core levels and field gradients, in VASP (155 atoms): 2,145 s on 16 vCPUs (Intel Xeon)."]}